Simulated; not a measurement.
{"formula": "AgPdCl4", "space_group": "P-1", "property": "effective masses", "method": {"name": "r²SCAN+rVV10 without spin–orbit coupling or phonons, as the bare bands' conductivity masses, averaged over each edge's carriers at 300 K", "program": "The DFT code and BoltzTraP2 26.3.1"}, "notes": ["A carrier's mass is the harmonic mean over directions.", "The distance to the next band is the least at one k-point, among the states within 0.1 eV of the edge.", "The moments are held in their order, which a real crystal may have lost at 300 K. Another order, even of nearly the same energy, can halve or double a heavy mass.", "The remaining notes are on the crystal's structure and ground state.", "Without a U, the gap in r²SCAN+rVV10 of a compound with moments on an open d shell can be several times too narrow.", "r²SCAN+rVV10 can choose the wrong magnetic order, or give one to a crystal that really has none."], "caution": "Some of these results are doubtful; see the notes after them.", "structure": {"cell": {"a": 3.873, "b": 7.83, "c": 9.462, "alpha": 79.92, "beta": 83.92, "gamma": 79.96}, "sites": [["Ag", "2i", 0.0877, 0.2661, 0.2457], ["Pd", "1a", 0, 0, 0], ["Pd", "1h", 0.5, 0.5, 0.5], ["Cl", "2i", 0.2611, 0.7193, 0.9648], ["Cl", "2i", 0.1941, 0.4369, 0.7198], ["Cl", "2i", 0.2072, 0.9508, 0.2251], ["Cl", "2i", 0.4448, 0.2261, 0.4541]], "relaxed_in": "r²SCAN+rVV10", "starting_structure": "a calculated one from the Alexandria database"}, "values": {"electron_mass_mₑ": 4.4, "electron_masses_by_direction_mₑ": {"at 17° from b": 2.0, "at 19° from [1−11]": 7.2, "at 32° from the normal to the bc plane": 22}, "electron_mass_within_layers_mₑ": 4.2, "electron_density_of_states_mass_mₑ": 8.6, "effective_density_of_conduction_states_at_300_K_per_cm3": 6.3e+20, "distance_to_the_next_conduction_band_of_its_spin_eV": 0.0, "hole_mass_mₑ": 5.0, "hole_masses_by_direction_mₑ": {"at 6° from a": 2.6, "at 9° from [1−1−1]": 6.0, "at 2° from [01−1]": 23}, "hole_mass_within_layers_mₑ": 3.6, "hole_density_of_states_mass_mₑ": 5.1, "effective_density_of_valence_states_at_300_K_per_cm3": 2.9e+20, "distance_to_the_next_valence_band_of_its_spin_eV": 0.04}, "ground_state": {"method": "r²SCAN+rVV10", "program": "dft", "energy_above_hull_meV_per_atom": 50, "magnetic_order": "antiferromagnetic"}, "notes_on_the_results": {"notes": ["The gap of these bands, 0.28 eV, is well under HSE06's, 1.25, so their edges may be other states than the real ones, or have other shapes.", "The magnetic cell is twice as large as the crystal's primitive cell. That folds the bands, so the next band can be the same one, brought from another wavevector.", "The remaining notes are on the crystal's structure and ground state.", "The crystal's relaxation moved far from the starting structure."], "on_the_method": {"known_error": "We have no test on magnets or on bands as narrow as its electrons' and holes', whose masses depend strongly on the functional, and whose real carriers often hop as small polarons."}}, "run_times": {"this_property": ["r²SCAN+rVV10 single point with band energies, 8 runs (24 atoms, 200 k-points, spin-polarised): from 93 s (bands at 290 k-points) to 3.4 min (bands at 160 k-points) on 16 vCPUs, summing to 18 min.", "BoltzTraP2, band interpolation and Boltzmann transport (24 atoms, 22 bands, 585 irreducible k-points): 12 s on 4 vCPUs (AMD EPYC).", "Together these used 4.8 vCPU-hours."]}}